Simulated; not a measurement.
{"formula": "Ca4Al6WO16", "space_group": "I-43m", "property": "the elastic constants, and the bulk, shear and Young's moduli", "method": {"name": "small strains, starting from the crystal as relaxed in rev-vdW-DF2", "program": "VASP 6.6.1", "run_in": "rev-vdW-DF2", "as_run": ["VASP strained the relaxed crystal, in rev-vdW-DF2."], "in_general": "The cell is strained slightly along each independent direction, its atoms are relaxed, and the elastic constants are read from the stresses, in the ground state's own method and magnetic order. The moduli are Hill's means for a dense polycrystal at 0 K. They say how a perfect crystal gives at first, and nothing of when it yields or breaks. Our DFT code, VASP or ABINIT gives the forces and stresses, and our own scripts fit the constants to them. Outside our DFT code they also relax the atoms, and they correct VASP's stress for its cutoff."}, "notes": ["VASP strained the relaxed crystal, in rev-vdW-DF2."], "values": {"bulk_modulus_in_GPa": 84, "shear_modulus_in_GPa": 34, "Young's_modulus_in_GPa": 89}, "structure": {"cell": {"a": 9.397}, "sites": [["Ca", "8c", 0.2501, 0.2501, 0.2501], ["Al", "12d", 0.25, 0.5, 0], ["W", "2a", 0, 0, 0], ["O", "8c", 0.1099, 0.1099, 0.1099], ["O", "24g", 0.1533, 0.1533, 0.5459]], "relaxed_in": "rev-vdW-DF2", "starting_structure": "a calculated one from the Materials Project"}, "notes_on_the_results": {"notes": ["Elastic constants in GPa (atoms relaxed under strains of about 1%): C₁₁ = 108, C₁₂ = 72.6, C₄₄ = 52.0.", "A polycrystal, by Hill's mean: bulk modulus 84.3 GPa, shear modulus 33.6 GPa, Young's modulus 89.1 GPa, Poisson's ratio 0.32."]}, "run_times": {"this_calculation": ["The learned potential PET-OMat, finite-difference Hessian to precondition DFT's relaxation, 3 runs (27 atoms): 10 to 17 s each on 4 vCPUs (AMD EPYC), summing to 43 s.", "VASP, rev-vdW-DF2 relaxation in a fixed cell for the elastic constants, 3 runs (27 atoms, 4×4×4 k-mesh): from 2.6 min (2 steps) to 7.0 min (4 steps) on 32 vCPUs (AMD EPYC), summing to 16 min.", "Together these used 8.6 vCPU-hours."]}}